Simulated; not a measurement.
{"formula": "GaC3NH12", "space_group": "R3m", "property": "band gap", "method": {"name": "HSE06, without phonons or spin–orbit coupling, but for the values that name the coupling", "program": "dft", "known_error": "In our tests on crystals of molecules or rare-gas atoms, HSE06's gap was 2 to 4.6 eV narrower than our G₀W₀'s and 3.8 narrower than one measured band gap, though 0.3 above one edge of absorption."}, "notes": ["HSE06's band edges were sought on its k-mesh, at points where the ground state's bands lie at or near their edges, and where its own levels pointed to a narrower gap. So a place that symmetry doesn't fix is usually taken from those bands, and is only rough.", "Coordinates of k are in the reciprocal axes of the conventional cell."], "structure": {"cell": {"a": 9.101, "c": 6.494}, "sites": [["N", "3a", 0, 0, 0.0033], ["H", "9b", 0.0889, 0.9111, 0.248], ["H", "9b", 0.2361, 0.7639, 0.3049], ["H", "18c", 0.023, 0.2417, 0.0237], ["Ga", "3a", 0, 0, 0.6852], ["C", "9b", 0.0882, 0.9118, 0.0794]], "relaxed_in": "r²SCAN+rVV10", "starting_structure": "a measured one from the Crystallography Open Database"}, "values": {"band_gap_eV": 6.87, "gap_type": "indirect", "valence_top_at": "zone-boundary point k = (0.5, 0.5, 0)", "conduction_bottom_at": "zone-boundary point k = (0.5, 0, 0.5)", "least_direct_gap_eV": 6.97, "least_direct_gap_at": "near k = (0.28, 0.22, 0.49)", "band_gap_with_spin_orbit_eV": 6.87}, "ground_state": {"method": "r²SCAN+rVV10", "program": "dft", "energy_above_hull_meV_per_atom": 195, "band_gap_eV": 5.98, "magnetic_order": "none"}, "notes_on_the_results": {"notes": ["Spin–orbit coupling doesn't change the gap in r²SCAN on this structure, and so is taken not to change HSE06's.", "The remaining notes are on the crystal's structure and ground state.", "Its volume ends 7% smaller than in the measured structure from which it began. The calculation leaves out thermal and zero-point expansion."]}, "run_times": {"this_property": ["HSE06 single point with band energies (17 atoms, 28 k-points, bands at 6 k-points): 13 s on 16 vCPUs (AMD EPYC).", "r²SCAN single point, 2 runs (17 atoms): 5 s (4×4×4 k-mesh) and 10 s (224 k-points) on 4 vCPUs (AMD EPYC).", "r²SCAN single point with band energies, 2 runs (17 atoms, 4×4×4 k-mesh): 11 s (bands at 46 k-points) and 14 s (bands at 64 k-points) on 4 vCPUs (AMD EPYC).", "r²SCAN+SOC single point with band energies (17 atoms, 4×4×4 k-mesh, with a search for the band edges over many further k-points): 8 s on 16 vCPUs (AMD EPYC).", "Together these used 8.3 vCPU-minutes.", "Of these, the runs added for a study of the band edges with spin–orbit coupling (methods run: r²SCAN, r²SCAN+SOC) used 4.8 vCPU-minutes.", "A calculation may also rest on runs that weren't added for it."]}}